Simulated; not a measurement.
{"material": "amorphous Al₂₁Si₁₀Te₆₉ oxide", "nominal_atomic_percent": {"Al": 7.25, "O": 65.46, "Si": 3.45, "Te": 23.83}, "how_its_cells_were_made": "The learned potential PET-MAD-S 1.6 cooled 6 melts of about 101 atoms (starting temperature 2900 to 3100 K) at 63 to 69 K/ps, with its pressure corrected to DFT's, to 45% of their starting temperature, and then to 300 K in a few ps. VASP, in r²SCAN+rVV10 without spin, then relaxed each glass's atoms and volume at 0 K. Springs kept the hot anions from pairing. So fast a quench leaves more disorder than a real glass has, and the composition may really crystallise or unmix.", "cell": "Number 4 of 6. One cell's values scatter about the glass's.", "atoms_in_the_cell": {"Al": 8, "O": 68, "Si": 4, "Te": 24}, "structure": {"method": "A learned potential's quench, last relaxed in r²SCAN+rVV10 by our DFT code.", "cubic_cell_side_angstrom": 11.519, "positions_angstrom": {"Al": [[1.86, 1.97, 2.69], [5.33, 8.09, 2.96], [6.01, 11.26, 2.13], [6.83, 6.35, 4.95], [9.18, 8.13, 5.58], [9.1, 2.28, 4.34], [8.64, 5.54, 7.42], [2.21, 4.02, 5.98]], "O": [[2.75, 0.37, 2.23], [11.46, 7.56, 0.66], [6.82, 11.31, 6.75], [1.15, 8.11, 5.37], [0.85, 2.09, 1.2], [7.14, 0.14, 9.31], [7.63, 11.2, 1.19], [0.95, 1.04, 3.99], [5.0, 8.23, 10.88], [0.9, 6.57, 3.21], [5.58, 1.42, 2.27], [6.48, 8.67, 1.71], [0.9, 4.95, 1.03], [9.34, 1.54, 9.73], [10.05, 3.74, 4.18], [11.34, 5.8, 5.44], [6.83, 2.92, 9.39], [0.54, 3.43, 5.99], [9.5, 6.04, 11.18], [7.45, 5.86, 1.1], [2.78, 9.88, 6.46], [10.38, 6.26, 8.07], [5.24, 5.99, 5.69], [10.2, 10.48, 9.55], [3.2, 0.49, 9.91], [5.33, 10.77, 0.47], [8.3, 6.63, 5.93], [9.68, 4.19, 6.74], [0.7, 10.74, 0.09], [3.21, 4.58, 10.3], [10.29, 7.88, 4.24], [7.57, 2.51, 5.17], [9.13, 4.45, 9.23], [7.13, 4.57, 7.16], [4.51, 0.39, 4.96], [7.95, 9.31, 8.44], [5.09, 6.46, 2.31], [4.52, 2.32, 0.0], [3.9, 9.67, 9.0], [3.4, 2.91, 2.4], [0.57, 6.15, 9.89], [3.67, 2.67, 8.74], [6.59, 7.99, 4.23], [8.01, 6.82, 8.62], [9.07, 1.49, 2.79], [2.63, 4.82, 7.49], [5.69, 3.99, 1.63], [2.32, 9.24, 1.84], [3.91, 6.82, 8.77], [9.06, 8.69, 0.76], [4.75, 10.03, 2.9], [2.7, 5.22, 4.79], [0.09, 10.57, 5.77], [10.07, 1.25, 5.46], [3.87, 8.03, 4.12], [3.08, 2.54, 5.67], [7.12, 11.04, 3.61], [1.48, 11.1, 8.22], [8.37, 3.43, 0.12], [1.83, 8.48, 10.6], [5.08, 8.41, 6.78], [5.51, 2.4, 6.82], [1.17, 3.65, 3.28], [11.27, 3.49, 10.7], [9.99, 0.54, 0.56], [8.33, 9.63, 5.5], [7.04, 5.24, 3.63], [10.07, 8.53, 7.09]], "Si": [[0.15, 7.11, 4.56], [4.8, 2.64, 1.61], [6.3, 5.39, 2.21], [10.74, 4.3, 5.51]], "Te": [[2.43, 10.05, 0.02], [2.95, 2.38, 10.45], [9.48, 8.01, 8.84], [7.62, 1.69, 10.57], [10.97, 0.39, 10.41], [3.36, 11.26, 8.02], [2.93, 10.38, 3.33], [9.66, 7.09, 1.33], [9.21, 11.26, 2.16], [11.16, 3.51, 1.08], [6.47, 9.35, 11.51], [8.33, 11.09, 7.94], [11.05, 4.67, 9.03], [6.54, 10.07, 5.15], [4.11, 4.67, 8.64], [1.47, 6.73, 11.44], [7.4, 2.73, 7.09], [0.38, 1.03, 5.76], [4.83, 2.2, 5.0], [3.84, 7.24, 5.84], [7.86, 5.01, 10.79], [1.01, 9.36, 6.93], [2.23, 5.16, 2.93], [5.18, 8.2, 8.82]]}}, "density": {"method": "The volume that VASP's r²SCAN+rVV10 gave after the learned potential's quench.", "known_error": "It was 4% from the measured density (root mean square) in 45 oxide glasses and dense films.", "g_per_cm3": 4.87}, "thermal_conductivity": {"method": "Calculated by the harmonic theory of Allen and Feldman, in r²SCAN+rVV10 without spin, by our plane-wave PAW DFT code. That relaxed the cell's atoms again at its volume, to 0.003 eV/Å, and found its force constants by perturbation theory, at 500 eV and Γ. They were interpolated to 4×4×4 wavevectors, with the long-ranged forces of the Born charges. A mode's diffusivity sums its couplings to the others by the heat flux, and we gave that sum's delta function a Gaussian's standard deviation of 1.1 meV, which is four spacings of the lower half of the modes. The modes have Bose–Einstein statistics, and the structure is frozen at every temperature. Anharmonicity, the long free paths of sound waves, any electrons' heat and a film's interfaces are left out.", "known_error": "It usually reads low, and it failed its check on films. For about 55 bulk oxide glasses at room temperature, it gave a median 0.8 of the measured value, and 0.65 to 1.1 for eight in ten. About a quarter of those were measured as diffusivities, which we multiplied by our own heat capacities. For 19 oxide and nitride films the median was 0.8 too, but that range was 0.5 to 1.6, and it predicted the changes between one laboratory's films no better than assuming none. In–Zn and In–Ga–Zn oxides read 0.45 to 0.75, and no oxide of Hf or Zr could be checked. Other temperatures are nearly unchecked, and the cold values can be much lower still, as Si₃N₄'s was at 100 K.", "at_300_k_w_per_m_k": 0.557, "along_x_y_and_z_at_300_k_w_per_m_k": [0.443, 0.669, 0.558], "by_temperature_w_per_m_k": {"100 K": 0.306, "150 K": 0.404, "200 K": 0.472, "250 K": 0.521, "300 K": 0.557, "400 K": 0.602, "500 K": 0.628, "600 K": 0.644}}, "dielectric_response": {"method": "Perturbation theory in r²SCAN+rVV10 by our DFT code, on a shifted 2×2×2 mesh, with the ions' part from the harmonic modes at Γ. One soft mode can dominate that part in a cell.", "known_error": "These weren't themselves checked against measurements. In 356 oxide cells both constants were a median 2% above those of a method in VASP, whose static constant erred by about 25% against measured oxides. That one was 1.6 to 1.8 times too high for five of nine films with much La or Zr, and only 0.4 to 0.6 of the four highest measured constants, those of Nb₂O₅, SrTa₂O₆, LaLuO₃ and a bismuth borate.", "electronic_dielectric_constant": 3.86, "static_dielectric_constant": 15.6, "mean_born_charges_e": {"Al": 3.08, "O": -2.01, "Si": 3.65, "Te": 4.06}}, "run_times": ["r²SCAN+rVV10 relaxation, perturbation theory with a field and Allen–Feldman sums in our DFT code (104 atoms): 525 s on 16 vCPUs (AMD EPYC)."]}